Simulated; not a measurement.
{"formula": "Ba2CuPaS5", "space_group": "Cmc2_1", "property": "band gap", "method": {"name": "HSE06, without phonons or spin–orbit coupling, but for the values that name the coupling", "program": "dft", "known_error": "In our three tests on gaps that end in an empty f level, HSE06 without spin–orbit coupling lay 0 to 1.1 eV above the measured optical gap."}, "notes": ["The change that spin–orbit coupling makes to the gap is from HSE06 made self-consistent with it.", "Coordinates of k are in the reciprocal axes of the conventional cell.", "The remaining notes are on the crystal's structure and ground state.", "Few compounds of Pa have been made, so a missing competing phase is likelier than usual."], "structure": {"cell": {"a": 4.11, "b": 17.408, "c": 12.829}, "sites": [["Ba", "4a", 0, 0.1128, 0], ["Ba", "4a", 0, 0.1161, 0.3563], ["Cu", "4a", 0, 0.4362, 0.2668], ["Pa", "4a", 0, 0.1908, 0.6721], ["S", "4a", 0, 0.0441, 0.6763], ["S", "4a", 0, 0.3018, 0.0339], ["S", "4a", 0, 0.3059, 0.312], ["S", "4a", 0, 0.3399, 0.677], ["S", "4a", 0, 0.5001, 0.421]], "relaxed_in": "r²SCAN+rVV10", "starting_structure": "a calculated one from the Alexandria database"}, "values": {"band_gap_eV": 1.42, "gap_type": "direct", "valence_top_at": "zone-boundary point k = (0, 1, 0)", "conduction_bottom_at": "zone-boundary point k = (0, 1, 0)", "least_direct_gap_eV": 1.42, "band_gap_with_spin_orbit_eV": 1.39, "least_direct_gap_with_spin_orbit_eV": 1.39}, "ground_state": {"method": "r²SCAN+rVV10", "program": "dft", "energy_above_hull_meV_per_atom": 0, "band_gap_eV": 0.67, "band_gap_with_spin_orbit_eV": 0.47, "magnetic_order": "none"}, "notes_on_the_results": {"notes": ["The valence bands are as high at Γ, to within 0.01 eV."]}, "run_times": {"this_property": ["HSE06 single point with band energies (18 atoms, 60 k-points, bands at 5 k-points): 5.2 min on 32 vCPUs (Intel Xeon).", "HSE06 single point with band energies (18 atoms, 10 k-points, bands at 2 k-points): 81 s on 16 vCPUs (Intel Xeon).", "HSE06+SOC single point with band energies (18 atoms, 10 k-points, bands at 2 k-points): 6.6 min on 32 vCPUs (Intel Xeon).", "Together these used 6.7 vCPU-hours."]}}